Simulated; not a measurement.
{"formula": "Ti(HPO3)2", "space_group": "P-3", "property": "electric field gradients and quadrupole couplings", "method": {"name": "r²SCAN+U+rVV10 (U = 1.4 eV on Ti)", "program": "dft", "known_error": "In our tests on 74 crystals, none a known magnet or with a U, 83 quadrupole couplings lay typically 10% from the measured ones, but small ones can be far off, and in four salts with nearly degenerate d orbitals Fe's Mössbauer splittings were mostly 1.6 to 3 times too large."}, "notes": ["The gradients are for atoms at rest. Vzz is the tensor's principal value of largest size. A coupling is the size of eQVzz/h, for the isotope's tabulated quadrupole moment Q (Stone, IAEA, INDC(NDS)-0833, 2021).", "Our tests had no ²H. Where water or a CH₃, NH₃ or NH₄ group turns, a measured coupling is an average, and can be far smaller.", "The remaining notes are on the crystal's structure and ground state.", "In our tests on oxides, the gap in r²SCAN with a U missed measured ones by 0.5 eV on average, and was about as often too wide as too narrow."], "values": {"sites": {"Ti": {"Vzz_1e21_V_per_m2": 0.61, "asymmetry": 0.0, "Vzz_axis": "along c", "isotope": "49Ti", "quadrupole_coupling_size_MHz": 3.62, "highest_NQR_line_MHz": 0.775}, "H": {"Vzz_1e21_V_per_m2": 1.68, "asymmetry": 0.0, "isotope": "2H", "quadrupole_coupling_size_MHz": 0.116, "highest_NQR_line_MHz": 0.087}, "P": {"Vzz_1e21_V_per_m2": -3.53, "asymmetry": 0.0}, "O": {"Vzz_1e21_V_per_m2": 8.94, "asymmetry": 0.1, "isotope": "17O", "quadrupole_coupling_size_MHz": 5.53, "highest_NQR_line_MHz": 1.66}}}, "structure": {"cell": {"a": 5.059, "c": 5.647}, "sites": [["Ti", "1a", 0, 0, 0], ["H", "2d", "1/3", "2/3", 0.523], ["P", "2d", "1/3", "2/3", 0.2762], ["O", "6g", 0.0882, 0.3479, 0.1987]], "relaxed_in": "r²SCAN+U+rVV10 (U = 1.4 eV on Ti)", "starting_structure": "a calculated one from the Alexandria database"}, "ground_state": {"method": "r²SCAN+U+rVV10", "program": "dft", "energy_above_hull_meV_per_atom": 0, "magnetic_order": "none"}, "run_times": {"this_property": ["r²SCAN+U+rVV10 single point with electric field gradients (11 atoms, 375 k-points): 16 s on 4 vCPUs (Intel Xeon)."]}}